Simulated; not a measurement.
{"material": "amorphous Si₀.₈B₀.₂O₁.₃₈N₀.₃₅ on InAs", "family": "amorphous insulators on silicon, germanium and other cubic channels", "design": {"channel": "InAs", "host": "Si", "guest": "B", "share": 0.2, "nitrogen": 0.2}, "what": "one periodic stack of amorphous Si₀.₈B₀.₂O₁.₃₈N₀.₃₅ and InAs(001), with two interfaces", "formula": "In48As40B13N25O100Si53", "method": "A stack is periodic, with two abrupt interfaces on InAs(001), and has no native oxide, interlayer, hydrogen or fixed charge. Both of the channel's faces end in In. The insulator has just enough extra anions to take the electrons of the faces' cut bonds. The insulator was melted and quenched between the faces by the learned potential PET-MAD, with every mass set to 25 u, under restraints that keep the channel whole, its back bonds free of anions, the anions apart and the film unpolarised. Then r²SCAN relaxed it for up to about eight steps at one k-point, with the channel's inner planes held, and lined up the two sides by the potentials at their atoms. The insulator's edges are medians over 6 cells of the glass alone, which PET-MAD quenched and r²SCAN relaxed. They are from PBE0 with 1/ε∞ of exact exchange, in one snapshot of PET-MAD's zero-point and 300 K vibrations. The channel's edges are HSE06's at r²SCAN's lattice, with the valence edge raised as spin–orbit coupling raises r²SCAN's. The code is our DFT code, but for the channel's lattice and spin–orbit shift and the glass's ε∞, which are VASP's.", "check_against_measurements": {"summary": "This method failed its check, against internal photoemission from one group on 12 channels and photoemission from seven groups on silicon. Between channels, a change in the insulator's conduction edge over the channel's valence edge was 0.68 eV off (root mean square), where 0.5 was allowed and predicting no change gives 0.70. A change of insulator was 0.69 eV off for electrons, against 0.64, and 0.87 for holes, against 0.92. Without silica, both were about twice as far off as predicting no change. Against internal photoemission, the conduction edges of insulators other than silica lay 0.5 eV too low on silicon, on average, and 0.5 eV too high on germanium. Barriers for holes were 0.7 eV too high on average, and Al₂O₃'s and HfO₂'s on silicon 0.9 to 2.3 eV too high. Nine of the alloy channels weren't compared, SiGe among them. The channel's gap, which the barrier for electrons subtracts, is unchecked, as are the density, the permittivity and the bonds.", "properties": {}}, "caveats": ["The potential feels no long-range field, and it sets where the ions near the interface end up, and so the interface's dipole. Melting eight pairs again in r²SCAN moved their mean barriers by up to 0.7 eV, and the standard errors leave that out.", "A stack has a gap if r²SCAN gives it over 0.3 eV at its one k-point. The others are averaged in, and the mean is unsound if they are the majority.", "By our own rule, a cell is partly crystallised if its cations' strongest Bragg peak is over half a perfect crystal's. Glassy ones have 0.15 to 0.4 of it, and some lie between.", "The hybrid's gaps of these glasses can miss those of real films by about 2 eV either way. Silica's is 9.9 eV against a measured 8.9 (Afanas'ev and Stesmans, 2000)."], "this_stack": {"electron_barrier_ev": null, "hole_barrier_ev": null, "r2scan_gap_at_one_k_point_ev": 0.033}, "mean_of_all_stacks": {"electron_barrier_ev": null, "hole_barrier_ev": null, "percent_with_a_gap": 40.0}, "partly_crystallised": false, "strongest_bragg_peak_of_the_cations": 0.136, "mean_atom_of_the_channel_faces": {"bonds_to_insulator_anions": 2.25, "bonds_to_insulator_cations": 0.0, "bonds_along_the_face": 0.125, "share_with_under_four_bonds": 0.062}, "largest_force_left_ev_angstrom": 0.159, "quench_ps": 13.8, "structure_from_learned_potential": {"lattice_angstrom": [[12.219, 0.0, 0.0], [0.0, 12.219, 0.0], [0.0, 0.0, 34.503]], "sites_fractional": [["In", 0.9886, 0.0737, 0.4437], ["In", 0.1853, 0.1993, 0.4426], ["In", 0.0409, 0.5507, 0.433], ["In", 0.2575, 0.7875, 0.4236], ["In", 0.5237, 0.0177, 0.4391], ["In", 0.7235, 0.247, 0.4518], ["In", 0.5268, 0.5296, 0.4311], ["In", 0.7419, 0.7835, 0.436], ["As", 0.1328, 0.3817, 0.3995], ["As", 0.371, 0.1351, 0.4025], ["As", 0.1072, 0.9095, 0.3963], ["As", 0.3746, 0.6326, 0.3934], ["As", 0.6298, 0.3744, 0.3971], ["As", 0.8581, 0.1577, 0.3932], ["As", 0.6216, 0.8904, 0.3881], ["As", 0.8764, 0.6464, 0.3991], ["In", 0.0045, 0.2603, 0.3535], ["In", 0.2581, 0.0096, 0.354], ["In", 0.0069, 0.7618, 0.3531], ["In", 0.2514, 0.4979, 0.3522], ["In", 0.4973, 0.251, 0.3548], ["In", 0.762, 0.0116, 0.3519], ["In", 0.5044, 0.7537, 0.3503], ["In", 0.7562, 0.5035, 0.3548], ["As", 0.125, 0.125, 0.3099], ["As", 0.375, 0.375, 0.3099], ["As", 0.125, 0.625, 0.3099], ["As", 0.375, 0.875, 0.3099], ["As", 0.625, 0.125, 0.3099], ["As", 0.875, 0.375, 0.3099], ["As", 0.625, 0.625, 0.3099], ["As", 0.875, 0.875, 0.3099], ["In", 0.0, 0.0, 0.2656], ["In", 0.25, 0.25, 0.2656], ["In", 0.0, 0.5, 0.2656], ["In", 0.25, 0.75, 0.2656], ["In", 0.5, 0.0, 0.2656], ["In", 0.75, 0.25, 0.2656], ["In", 0.5, 0.5, 0.2656], ["In", 0.75, 0.75, 0.2656], ["As", 0.125, 0.375, 0.2213], ["As", 0.375, 0.125, 0.2213], ["As", 0.125, 0.875, 0.2213], ["As", 0.375, 0.625, 0.2213], ["As", 0.625, 0.375, 0.2213], ["As", 0.875, 0.125, 0.2213], ["As", 0.625, 0.875, 0.2213], ["As", 0.875, 0.625, 0.2213], ["In", 0.0, 0.25, 0.1771], ["In", 0.25, 0.0, 0.1771], ["In", 0.0, 0.75, 0.1771], ["In", 0.25, 0.5, 0.1771], ["In", 0.5, 0.25, 0.1771], ["In", 0.75, 0.0, 0.1771], ["In", 0.5, 0.75, 0.1771], ["In", 0.75, 0.5, 0.1771], ["As", 0.125, 0.125, 0.1328], ["As", 0.375, 0.375, 0.1328], ["As", 0.125, 0.625, 0.1328], ["As", 0.375, 0.875, 0.1328], ["As", 0.625, 0.125, 0.1328], ["As", 0.875, 0.375, 0.1328], ["As", 0.625, 0.625, 0.1328], ["As", 0.875, 0.875, 0.1328], ["In", 0.9956, 0.0047, 0.0875], ["In", 0.2442, 0.2517, 0.086], ["In", 0.008, 0.493, 0.0848], ["In", 0.2492, 0.7478, 0.0908], ["In", 0.4919, 0.0098, 0.0897], ["In", 0.761, 0.2471, 0.0881], ["In", 0.5013, 0.4996, 0.0917], ["In", 0.7597, 0.7458, 0.0904], ["As", 0.123, 0.3606, 0.0354], ["As", 0.3723, 0.127, 0.0409], ["As", 0.136, 0.8807, 0.0475], ["As", 0.3797, 0.6247, 0.0483], ["As", 0.637, 0.3912, 0.0474], ["As", 0.8999, 0.1458, 0.0387], ["As", 0.6293, 0.8804, 0.0514], ["As", 0.8925, 0.6419, 0.0429], ["In", 0.9806, 0.28, 0.9623], ["In", 0.2655, 0.9764, 0.994], ["In", 0.0525, 0.7556, 0.9935], ["In", 0.2881, 0.4745, 0.0048], ["In", 0.5103, 0.2625, 0.0073], ["In", 0.7314, 0.0381, 0.0179], ["In", 0.4872, 0.7734, 0.0104], ["In", 0.7259, 0.5542, 0.0067], ["O", 0.6863, 0.3571, 0.8692], ["Si", 0.9499, 0.4639, 0.6732], ["Si", 0.6989, 0.3653, 0.7558], ["O", 0.0874, 0.3138, 0.865], ["O", 0.7295, 0.0157, 0.5391], ["O", 0.281, 0.3435, 0.8524], ["O", 0.7865, 0.8742, 0.596], ["B", 0.4797, 0.3516, 0.7797], ["O", 0.3765, 0.3462, 0.7642], ["Si", 0.9085, 0.2507, 0.7252], ["N", 0.9935, 0.6705, 0.9443], ["Si", 0.8973, 0.7076, 0.6929], ["Si", 0.2474, 0.5908, 0.8581], ["Si", 0.8583, 0.313, 0.6107], ["O", 0.8867, 0.7644, 0.651], ["Si", 0.6267, 0.6354, 0.4996], ["B", 0.9398, 0.94, 0.51], ["O", 0.2157, 0.5522, 0.9595], ["O", 0.9945, 0.2491, 0.7614], ["O", 0.6929, 0.873, 0.4825], ["Si", 0.5114, 0.6097, 0.7208], ["O", 0.7185, 0.4742, 0.7293], ["Si", 0.313, 0.7421, 0.6927], ["O", 0.3616, 0.0107, 0.6771], ["Si", 0.9664, 0.8534, 0.752], ["Si", 0.3514, 0.7902, 0.8233], ["O", 0.7359, 0.3434, 0.5982], ["O", 0.0167, 0.2894, 0.5103], ["N", 0.0173, 0.4452, 0.9423], ["N", 0.6767, 0.1509, 0.9028], ["O", 0.793, 0.7122, 0.7234], ["O", 0.6761, 0.1869, 0.8248], ["B", 0.5308, 0.4831, 0.6641], ["O", 0.8563, 0.4437, 0.5287], ["O", 0.4627, 0.1044, 0.805], ["N", 0.4076, 0.8826, 0.9754], ["O", 0.7009, 0.7099, 0.9106], ["Si", 0.0452, 0.9851, 0.5757], ["O", 0.0758, 0.5092, 0.673], ["O", 0.255, 0.421, 0.7052], ["O", 0.6722, 0.7258, 0.7885], ["O", 0.5201, 0.1424, 0.6607], ["Si", 0.4236, 0.6714, 0.8731], ["Si", 0.6618, 0.4515, 0.5946], ["O", 0.1512, 0.5532, 0.8872], ["O", 0.6662, 0.3275, 0.4992], ["Si", 0.4988, 0.8077, 0.5518], ["Si", 0.2958, 0.3107, 0.7284], ["O", 0.667, 0.0444, 0.6145], ["Si", 0.4014, 0.4026, 0.8587], ["O", 0.1652, 0.8515, 0.9604], ["N", 0.4809, 0.7361, 0.9132], ["Si", 0.8955, 0.8721, 0.6235], ["Si", 0.382, 0.1428, 0.6641], ["O", 0.2508, 0.2668, 0.4919], ["O", 0.7481, 0.5518, 0.5821], ["B", 0.384, 0.785, 0.6175], ["N", 0.4966, 0.3804, 0.8208], ["O", 0.4201, 0.7035, 0.7174], ["Si", 0.0033, 0.2053, 0.8732], ["Si", 0.9333, 0.5485, 0.9489], ["Si", 0.5636, 0.3914, 0.5152], ["N", 0.404, 0.7608, 0.582], ["Si", 0.953, 0.1134, 0.642], ["B", 0.1909, 0.3386, 0.8774], ["Si", 0.695, 0.9583, 0.5799], ["O", 0.1034, 0.8037, 0.8906], ["B", 0.0949, 0.2967, 0.7635], ["O", 0.1129, 0.7814, 0.5283], ["O", 0.8847, 0.9427, 0.7333], ["O", 0.5088, 0.9745, 0.9127], ["B", 0.6677, 0.0368, 0.7325], ["Si", 0.598, 0.0835, 0.8108], ["O", 0.1365, 0.0073, 0.9072], ["O", 0.6092, 0.6731, 0.9793], ["O", 0.21, 0.3688, 0.9157], ["Si", 0.7896, 0.7504, 0.8091], ["O", 0.0099, 0.5769, 0.8033], ["O", 0.9704, 0.6528, 0.866], ["B", 0.1523, 0.1041, 0.8346], ["O", 0.1062, 0.3941, 0.7825], ["O", 0.9402, 0.3647, 0.7032], ["O", 0.0184, 0.4903, 0.4903], ["N", 0.3081, 0.1683, 0.6256], ["Si", 0.6237, 0.0186, 0.8945], ["Si", 0.1837, 0.1452, 0.61], ["O", 0.6212, 0.6681, 0.4534], ["O", 0.7131, 0.9305, 0.9107], ["O", 0.3042, 0.7589, 0.4927], ["O", 0.5567, 0.7061, 0.529], ["N", 0.867, 0.5716, 0.6842], ["O", 0.2388, 0.8299, 0.7153], ["B", 0.1125, 0.0911, 0.9335], ["O", 0.2905, 0.9903, 0.7664], ["N", 0.0486, 0.1157, 0.8394], ["N", 0.7046, 0.0309, 0.6947], ["O", 0.2576, 0.0993, 0.8291], ["N", 0.3652, 0.8174, 0.6546], ["O", 0.1424, 0.5721, 0.7432], ["O", 0.6061, 0.3233, 0.9505], ["O", 0.43, 0.4034, 0.9736], ["O", 0.4626, 0.3568, 0.8974], ["Si", 0.7391, 0.9961, 0.4915], ["Si", 0.1193, 0.5232, 0.7861], ["O", 0.9172, 0.418, 0.6309], ["O", 0.1851, 0.2528, 0.7455], ["Si", 0.9927, 0.7705, 0.55], ["O", 0.312, 0.8921, 0.906], ["Si", 0.3529, 0.03, 0.8063], ["Si", 0.9291, 0.3819, 0.4956], ["O", 0.443, 0.8823, 0.517], ["Si", 0.1815, 0.8857, 0.9154], ["N", 0.4433, 0.3409, 0.503], ["O", 0.3801, 0.9186, 0.8295], ["B", 0.3466, 0.3026, 0.4991], ["Si", 0.8285, 0.566, 0.5453], ["N", 0.2932, 0.7223, 0.8611], ["O", 0.1421, 0.6786, 0.4577], ["O", 0.6166, 0.5572, 0.8368], ["Si", 0.219, 0.8788, 0.7582], ["Si", 0.5128, 0.4109, 0.9361], ["Si", 0.0524, 0.3013, 0.5566], ["O", 0.5872, 0.886, 0.5714], ["N", 0.0306, 0.1692, 0.9205], ["O", 0.8077, 0.528, 0.9548], ["Si", 0.6928, 0.2177, 0.9472], ["O", 0.1663, 0.0217, 0.5889], ["O", 0.8934, 0.8095, 0.7882], ["Si", 0.8531, 0.0209, 0.6971], ["O", 0.5623, 0.5169, 0.4927], ["O", 0.1807, 0.5881, 0.5253], ["N", 0.588, 0.4742, 0.6338], ["O", 0.4724, 0.4997, 0.6956], ["N", 0.3762, 0.5378, 0.8696], ["N", 0.8793, 0.9976, 0.4809], ["O", 0.5688, 0.3318, 0.7551], ["O", 0.9339, 0.2841, 0.5744], ["O", 0.248, 0.6319, 0.6802], ["Si", 0.5917, 0.6628, 0.9324], ["Si", 0.607, 0.0426, 0.6566], ["Si", 0.1861, 0.7028, 0.502], ["O", 0.7816, 0.271, 0.7413], ["O", 0.5309, 0.93, 0.6579], ["O", 0.3579, 0.2249, 0.701], ["O", 0.9947, 0.7613, 0.7184], ["O", 0.7209, 0.4056, 0.7993], ["Si", 0.0611, 0.5365, 0.5348], ["O", 0.8693, 0.232, 0.866], ["B", 0.9405, 0.6178, 0.83], ["O", 0.0296, 0.9876, 0.5278], ["Si", 0.574, 0.6486, 0.8051], ["Si", 0.6308, 0.4236, 0.8331], ["O", 0.088, 0.8967, 0.7646], ["N", 0.9211, 0.1397, 0.6974], ["Si", 0.7457, 0.591, 0.7102], ["O", 0.6237, 0.6367, 0.6979], ["N", 0.0019, 0.8527, 0.59], ["O", 0.8531, 0.2029, 0.6346], ["O", 0.8711, 0.3476, 0.4567], ["O", 0.1485, 0.2275, 0.5726], ["O", 0.9117, 0.8324, 0.5188], ["O", 0.1654, 0.0967, 0.9681], ["Si", 0.1811, 0.5304, 0.7007], ["O", 0.5289, 0.5844, 0.7662], ["N", 0.959, 0.6297, 0.5492], ["Si", 0.7346, 0.2302, 0.8652], ["O", 0.812, 0.2617, 0.9554], ["O", 0.2189, 0.5556, 0.8141], ["O", 0.3809, 0.8932, 0.4525], ["O", 0.6103, 0.0028, 0.848], ["Si", 0.1485, 0.4831, 0.9282], ["O", 0.0814, 0.1577, 0.6417], ["O", 0.9577, 0.0692, 0.5932], ["O", 0.6378, 0.1412, 0.9817], ["O", 0.8919, 0.8232, 0.9048], ["Si", 0.764, 0.8184, 0.8938], ["B", 0.3767, 0.8485, 0.4887], ["Si", 0.993, 0.738, 0.9009], ["N", 0.9063, 0.98, 0.654], ["O", 0.5653, 0.5312, 0.9259], ["Si", 0.4293, 0.8728, 0.9277], ["O", 0.271, 0.7846, 0.7861], ["O", 0.0829, 0.4321, 0.5611], ["N", 0.6398, 0.0395, 0.768], ["N", 0.4737, 0.7181, 0.8279], ["O", 0.7547, 0.627, 0.5117], ["B", 0.4206, 0.9253, 0.6646], ["O", 0.834, 0.6288, 0.8192], ["O", 0.5768, 0.4315, 0.5593], ["N", 0.6654, 0.0858, 0.4634], ["O", 0.7585, 0.8195, 0.8472]]}, "structure_after_r2scan": {"lattice_angstrom": [[12.219, 0.0, 0.0], [0.0, 12.219, 0.0], [0.0, 0.0, 34.503]], "sites_fractional": [["In", 0.9714, 0.1171, 0.4646], ["In", 0.1862, 0.2016, 0.4441], ["In", 0.0338, 0.5387, 0.435], ["In", 0.2539, 0.7727, 0.4247], ["In", 0.5107, 0.9963, 0.4421], ["In", 0.6993, 0.2233, 0.4561], ["In", 0.5147, 0.5048, 0.4404], ["In", 0.729, 0.7679, 0.4363], ["As", 0.1256, 0.375, 0.3987], ["As", 0.3655, 0.1249, 0.4042], ["As", 0.1047, 0.9018, 0.4007], ["As", 0.3757, 0.6179, 0.3966], ["As", 0.6299, 0.3644, 0.3997], ["As", 0.8611, 0.1361, 0.3964], ["As", 0.6132, 0.8809, 0.3888], ["As", 0.8727, 0.6392, 0.4002], ["In", 0.9959, 0.2505, 0.3544], ["In", 0.2487, 0.9992, 0.3554], ["In", 0.007, 0.7603, 0.3549], ["In", 0.2479, 0.4949, 0.3528], ["In", 0.4932, 0.2462, 0.3564], ["In", 0.7542, 0.0027, 0.3528], ["In", 0.4949, 0.7433, 0.3512], ["In", 0.7528, 0.4988, 0.3559], ["As", 0.125, 0.125, 0.3099], ["As", 0.375, 0.375, 0.3099], ["As", 0.125, 0.625, 0.3099], ["As", 0.375, 0.875, 0.3099], ["As", 0.625, 0.125, 0.3099], ["As", 0.875, 0.375, 0.3099], ["As", 0.625, 0.625, 0.3099], ["As", 0.875, 0.875, 0.3099], ["In", 0.0, 0.0, 0.2656], ["In", 0.25, 0.25, 0.2656], ["In", 0.0, 0.5, 0.2656], ["In", 0.25, 0.75, 0.2656], ["In", 0.5, 0.0, 0.2656], ["In", 0.75, 0.25, 0.2656], ["In", 0.5, 0.5, 0.2656], ["In", 0.75, 0.75, 0.2656], ["As", 0.125, 0.375, 0.2213], ["As", 0.375, 0.125, 0.2213], ["As", 0.125, 0.875, 0.2213], ["As", 0.375, 0.625, 0.2213], ["As", 0.625, 0.375, 0.2213], ["As", 0.875, 0.125, 0.2213], ["As", 0.625, 0.875, 0.2213], ["As", 0.875, 0.625, 0.2213], ["In", 0.0, 0.25, 0.1771], ["In", 0.25, 0.0, 0.1771], ["In", 0.0, 0.75, 0.1771], ["In", 0.25, 0.5, 0.1771], ["In", 0.5, 0.25, 0.1771], ["In", 0.75, 0.0, 0.1771], ["In", 0.5, 0.75, 0.1771], ["In", 0.75, 0.5, 0.1771], ["As", 0.125, 0.125, 0.1328], ["As", 0.375, 0.375, 0.1328], ["As", 0.125, 0.625, 0.1328], ["As", 0.375, 0.875, 0.1328], ["As", 0.625, 0.125, 0.1328], ["As", 0.875, 0.375, 0.1328], ["As", 0.625, 0.625, 0.1328], ["As", 0.875, 0.875, 0.1328], ["In", 0.0, 0.0022, 0.0873], ["In", 0.249, 0.2474, 0.0868], ["In", 0.0113, 0.4885, 0.086], ["In", 0.2515, 0.7446, 0.0904], ["In", 0.4942, 0.0049, 0.0887], ["In", 0.762, 0.2454, 0.0874], ["In", 0.5028, 0.4956, 0.091], ["In", 0.7584, 0.7449, 0.0908], ["As", 0.1162, 0.3492, 0.0393], ["As", 0.3593, 0.1063, 0.0408], ["As", 0.1234, 0.8634, 0.0477], ["As", 0.3704, 0.6097, 0.0477], ["As", 0.6279, 0.3737, 0.0468], ["As", 0.9021, 0.1429, 0.0375], ["As", 0.6265, 0.8689, 0.0496], ["As", 0.8808, 0.6275, 0.0441], ["In", 0.9538, 0.2375, 0.9577], ["In", 0.2466, 0.9468, 0.9919], ["In", 0.0325, 0.7267, 0.9958], ["In", 0.2783, 0.4542, 0.0047], ["In", 0.5009, 0.2366, 0.0094], ["In", 0.737, 0.0239, 0.0178], ["In", 0.4828, 0.7551, 0.0108], ["In", 0.7151, 0.535, 0.0071], ["O", 0.665, 0.3117, 0.8707], ["Si", 0.9287, 0.4328, 0.6756], ["Si", 0.6768, 0.3354, 0.7567], ["O", 0.0691, 0.2548, 0.8613], ["O", 0.7033, 0.989, 0.5434], ["O", 0.263, 0.2953, 0.852], ["O", 0.78, 0.8468, 0.5967], ["B", 0.4595, 0.317, 0.7813], ["O", 0.3551, 0.3136, 0.7671], ["Si", 0.8831, 0.2203, 0.7267], ["N", 0.984, 0.6297, 0.9471], ["Si", 0.8787, 0.6772, 0.693], ["Si", 0.2279, 0.5416, 0.857], ["Si", 0.8398, 0.2865, 0.6115], ["O", 0.8793, 0.7328, 0.6508], ["Si", 0.6394, 0.6202, 0.5028], ["B", 0.9379, 0.9294, 0.5133], ["O", 0.2089, 0.5023, 0.9547], ["O", 0.9688, 0.2102, 0.7626], ["O", 0.7002, 0.8493, 0.4861], ["Si", 0.4888, 0.5726, 0.7225], ["O", 0.7011, 0.4497, 0.734], ["Si", 0.2922, 0.7018, 0.6928], ["O", 0.3403, 0.9704, 0.6799], ["Si", 0.9475, 0.8166, 0.7537], ["Si", 0.3282, 0.7439, 0.8237], ["O", 0.7206, 0.3188, 0.596], ["O", 0.0178, 0.2676, 0.5158], ["N", 0.0046, 0.4015, 0.9447], ["N", 0.6512, 0.1063, 0.9031], ["O", 0.7704, 0.6897, 0.7215], ["O", 0.6479, 0.1416, 0.8251], ["B", 0.5192, 0.4556, 0.6639], ["O", 0.8458, 0.4271, 0.5289], ["O", 0.4356, 0.0593, 0.8073], ["N", 0.3841, 0.847, 0.976], ["O", 0.6796, 0.6657, 0.9112], ["Si", 0.0384, 0.9641, 0.5788], ["O", 0.0561, 0.4717, 0.6749], ["O", 0.2355, 0.3814, 0.7068], ["O", 0.6536, 0.6791, 0.7903], ["O", 0.5016, 0.102, 0.6671], ["Si", 0.3998, 0.6266, 0.8743], ["Si", 0.6506, 0.4312, 0.5945], ["O", 0.1292, 0.4991, 0.8848], ["O", 0.6253, 0.2764, 0.5054], ["Si", 0.4926, 0.7649, 0.555], ["Si", 0.2732, 0.2747, 0.7326], ["O", 0.6479, 0.0061, 0.6186], ["Si", 0.3811, 0.3575, 0.8596], ["O", 0.1382, 0.82, 0.9606], ["N", 0.4562, 0.6923, 0.9151], ["Si", 0.8876, 0.8426, 0.6242], ["Si", 0.3651, 0.1032, 0.6711], ["O", 0.2588, 0.3005, 0.4891], ["O", 0.739, 0.5294, 0.5814], ["B", 0.3691, 0.7466, 0.6184], ["N", 0.4779, 0.337, 0.8227], ["O", 0.3955, 0.6647, 0.7198], ["Si", 0.9778, 0.1517, 0.8703], ["Si", 0.9238, 0.5079, 0.9501], ["Si", 0.5635, 0.3854, 0.5158], ["N", 0.3896, 0.7244, 0.5828], ["Si", 0.9353, 0.086, 0.6442], ["B", 0.17, 0.2844, 0.8752], ["Si", 0.6791, 0.9232, 0.5831], ["O", 0.0774, 0.7658, 0.8909], ["B", 0.0648, 0.2672, 0.7658], ["O", 0.1146, 0.7598, 0.5305], ["O", 0.8722, 0.9119, 0.7351], ["O", 0.4849, 0.9317, 0.9135], ["B", 0.6457, 0.9881, 0.7349], ["Si", 0.5706, 0.037, 0.8116], ["O", 0.1263, 0.9711, 0.9063], ["O", 0.5915, 0.6405, 0.9797], ["O", 0.1838, 0.3122, 0.9141], ["Si", 0.7721, 0.7059, 0.8094], ["O", 0.0132, 0.5648, 0.809], ["O", 0.9378, 0.6084, 0.8711], ["B", 0.1195, 0.049, 0.8324], ["O", 0.0595, 0.3682, 0.7827], ["O", 0.9175, 0.3332, 0.7054], ["O", 0.0133, 0.4638, 0.4924], ["N", 0.2926, 0.1434, 0.6333], ["Si", 0.5997, 0.9733, 0.8947], ["Si", 0.1677, 0.1222, 0.6166], ["O", 0.6087, 0.6552, 0.4584], ["O", 0.6885, 0.8851, 0.9112], ["O", 0.3047, 0.7316, 0.4942], ["O", 0.553, 0.6606, 0.5344], ["N", 0.8482, 0.541, 0.6875], ["O", 0.214, 0.7865, 0.7153], ["B", 0.0911, 0.052, 0.9319], ["O", 0.2718, 0.9431, 0.7661], ["N", 0.0153, 0.0557, 0.8382], ["N", 0.6872, 0.9887, 0.6975], ["O", 0.2256, 0.0492, 0.8281], ["N", 0.3465, 0.7784, 0.6556], ["O", 0.1277, 0.5385, 0.7436], ["O", 0.5825, 0.2821, 0.9517], ["O", 0.4148, 0.372, 0.9762], ["O", 0.439, 0.3137, 0.8995], ["Si", 0.7295, 0.9759, 0.4964], ["Si", 0.1019, 0.4914, 0.7864], ["O", 0.8938, 0.3906, 0.6332], ["O", 0.1613, 0.2257, 0.7519], ["Si", 0.9921, 0.7519, 0.5502], ["O", 0.2889, 0.8423, 0.9068], ["Si", 0.3268, 0.9835, 0.8069], ["Si", 0.9255, 0.3576, 0.5005], ["O", 0.4505, 0.8435, 0.5189], ["Si", 0.1587, 0.8459, 0.915], ["N", 0.443, 0.4041, 0.4896], ["O", 0.3522, 0.8731, 0.8309], ["B", 0.3489, 0.3499, 0.4902], ["Si", 0.8262, 0.5513, 0.5467], ["N", 0.2689, 0.6744, 0.8612], ["O", 0.1373, 0.6613, 0.4594], ["O", 0.5961, 0.5145, 0.8388], ["Si", 0.1983, 0.8328, 0.7585], ["Si", 0.4913, 0.3721, 0.9369], ["Si", 0.0458, 0.2832, 0.5626], ["O", 0.5793, 0.8389, 0.5775], ["N", 0.0031, 0.1209, 0.9185], ["O", 0.7992, 0.4877, 0.9583], ["Si", 0.668, 0.1764, 0.9463], ["O", 0.1572, 0.0014, 0.5946], ["O", 0.8714, 0.7719, 0.7887], ["Si", 0.8345, 0.9851, 0.6984], ["O", 0.63, 0.4878, 0.4954], ["O", 0.1779, 0.5637, 0.5257], ["N", 0.5874, 0.4547, 0.6361], ["O", 0.4553, 0.4657, 0.6946], ["N", 0.3552, 0.492, 0.8714], ["N", 0.87, 0.9998, 0.4907], ["O", 0.5468, 0.3032, 0.7556], ["O", 0.9233, 0.2636, 0.5766], ["O", 0.2312, 0.5903, 0.6797], ["Si", 0.5697, 0.6227, 0.933], ["Si", 0.588, 0.0022, 0.6603], ["Si", 0.1851, 0.6805, 0.5033], ["O", 0.7559, 0.2392, 0.7412], ["O", 0.5109, 0.891, 0.6611], ["O", 0.3343, 0.1795, 0.7085], ["O", 0.9755, 0.7255, 0.7201], ["O", 0.7014, 0.3625, 0.8014], ["Si", 0.0582, 0.5158, 0.5365], ["O", 0.8445, 0.1845, 0.8651], ["B", 0.9269, 0.5835, 0.8325], ["O", 0.0315, 0.9724, 0.5311], ["Si", 0.5522, 0.6054, 0.8068], ["Si", 0.6108, 0.3808, 0.8348], ["O", 0.0695, 0.8546, 0.7679], ["N", 0.8948, 0.109, 0.6984], ["Si", 0.7255, 0.5639, 0.7119], ["O", 0.6015, 0.6066, 0.7016], ["N", 0.9966, 0.8307, 0.5916], ["O", 0.8358, 0.176, 0.6355], ["O", 0.866, 0.2909, 0.4669], ["O", 0.1398, 0.2111, 0.5807], ["O", 0.9152, 0.8191, 0.5189], ["O", 0.1393, 0.0627, 0.9675], ["Si", 0.1636, 0.4921, 0.7013], ["O", 0.5039, 0.5434, 0.7679], ["N", 0.9588, 0.6099, 0.5512], ["Si", 0.7097, 0.1839, 0.8647], ["O", 0.7871, 0.2214, 0.954], ["O", 0.21, 0.5007, 0.8129], ["O", 0.3781, 0.8734, 0.4564], ["O", 0.5863, 0.9562, 0.8485], ["Si", 0.134, 0.4316, 0.9262], ["O", 0.0639, 0.1319, 0.6473], ["O", 0.9483, 0.0463, 0.5958], ["O", 0.6215, 0.1054, 0.9838], ["O", 0.8684, 0.7796, 0.9107], ["Si", 0.7438, 0.7741, 0.8952], ["B", 0.3793, 0.8191, 0.4909], ["Si", 0.9711, 0.6969, 0.9039], ["N", 0.8929, 0.95, 0.6556], ["O", 0.5471, 0.4907, 0.9276], ["Si", 0.4063, 0.8296, 0.9282], ["O", 0.2499, 0.7375, 0.7861], ["O", 0.0746, 0.4141, 0.5651], ["N", 0.6111, 0.9856, 0.7697], ["N", 0.4527, 0.6755, 0.8299], ["O", 0.7666, 0.6332, 0.5158], ["B", 0.4002, 0.8857, 0.6664], ["O", 0.824, 0.5853, 0.8173], ["O", 0.5568, 0.4142, 0.5612], ["N", 0.6536, 0.0603, 0.467], ["O", 0.7455, 0.7717, 0.8488]]}, "definitions": "The barrier for holes is the channel's valence edge less the insulator's, and that for electrons is the insulator's conduction edge less the channel's. By our own rule, the glass's valence edge passes over one filled level for every 20 anions, which in oxides usually puts it 0.2 to 0.7 eV under the highest, and with nitrogen can put it further. Its conduction edge passes over up to as many empty levels that are spread over fewer than ten atoms.", "notes_on_the_results": {"why_null": "Most of this design's stacks have no gap, so charge can cross their interfaces and pin the line-up. The mean barriers are left null, as are those of each stack with no gap."}, "run_times": ["r²SCAN and HSE06 on the channel's crystal in our DFT code (8 atoms): 52 s on 16 vCPUs (AMD EPYC).", "melt, quench and vibrations of the glass with PET-MAD, 6 runs (123 atoms): 1,423 to 1,888 s each on 4 vCPUs (AMD EPYC, Intel Xeon).", "r²SCAN relaxation of the glass in our DFT code, 6 runs (123 atoms): 105 to 310 s each on 16 vCPUs (AMD EPYC, Intel Xeon).", "levels of the glass in our DFT code, once with HSE06 and twice with dielectric-dependent PBE0, 6 runs (123 atoms): 286 to 684 s each on 16 vCPUs (AMD EPYC, Intel Xeon).", "melt and quench of the insulator on the channel with PET-MAD, 10 runs (279 atoms): 1,120 to 1,779 s each on 16 vCPUs (AMD EPYC).", "r²SCAN relaxation of the stack in our DFT code, 10 runs (279 atoms): 307 to 1,328 s each on 16 vCPUs (AMD EPYC, Intel Xeon)."]}